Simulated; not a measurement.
{"formula": "Sr2Ir4SnAs3", "space_group": "P-4m2", "property": "Mössbauer parameters", "of": {"nucleus": "119Sn"}, "method": {"name": "r²SCAN", "program": "dft", "known_error": "In our tests its isomer shifts missed 27 measured ones by 0.12 mm/s on average, and its splittings were typically a quarter off, and too large for tin(II)."}, "notes": ["The parameters are for atoms at rest. Velocities are for the γ ray of 23.87 keV. The splitting has the sign of eQVzz, for the excited level's tabulated quadrupole moment Q of −132 mb (Stone, IAEA, INDC(NDS)-0833, 2021).", "The isomer shift is against CaSnO₃ or SnO₂, from the density at the nucleus by a straight line that is fitted to the measured shifts of 27 sites. How well it ranks similar crystals hasn't been tested.", "Spin–orbit coupling is left out, which can move the gradients at and beside Ir and Sn. In our tests it moved some heavy elements' by next to nothing, and Bi's in Bi₂Se₃ by over half."], "structure": {"cell": {"a": 4.296, "c": 10.524}, "sites": [["Sr", "2g", 0, 0.5, 0.2461], ["Ir", "1a", 0, 0, 0], ["Ir", "1b", 0.5, 0.5, 0], ["Ir", "2g", 0, 0.5, 0.6368], ["Sn", "1c", 0.5, 0.5, 0.5], ["As", "1d", 0, 0, 0.5], ["As", "2g", 0, 0.5, 0.8691]], "relaxed_in": "r²SCAN", "starting_structure": "a calculated one from the Alexandria database"}, "values": {"sites": {"Sn": {"isomer_shift_mm_per_s": 1.63, "quadrupole_splitting_mm_per_s": 1.32, "Vzz_1e21_V_per_m2": -15.9, "asymmetry": 0, "Vzz_axis": "along c"}}}, "ground_state": {"method": "r²SCAN", "program": "dft", "energy_above_hull_meV_per_atom": 98, "magnetic_order": "none"}, "notes_on_the_results": {"notes": ["By Löwdin's projections, Sn's valence shell holds 1.29 s and 2.59 p electrons, of which the p orbital along the axis of Vzz holds 1.01 electrons, and the two across it 0.79 each on average. These counts move charge from anions to cations, so they compare only between sites with like neighbours, and to about 0.03 electron. In our tests such counts followed large changes of a gradient, but not always those of about 10%. In a few test crystals an s electron was worth about +3.6 mm/s of shift, and a p electron −0.4."]}, "run_times": {"this_property": ["r²SCAN single point with electric field gradients (10 atoms, 2,000 k-points): 27 s on 16 vCPUs (AMD EPYC).", "r²SCAN single point with electric field gradients (10 atoms, 968 k-points): 1.7 min on 4 vCPUs (Intel Xeon).", "r²SCAN single point (10 atoms, 432 k-points): 78 s on 4 vCPUs (Intel Xeon).", "Together these used 19 vCPU-minutes."]}}